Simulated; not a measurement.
{"material": "Ir(111) on VC(110) (rock salt structure)", "family": "metal films on ceramics with which they would react", "design": {"metal": "Ir(111)", "substrate": "VC(110)"}, "interface": "Ir(111) on VC(110) (rock salt structure)", "metal_structure": "fcc", "model": "A clean film on a clean face, at 0 K. It is strained to a common cell with at least six of its atoms to a layer, and never to a smaller one or a multiple of that, even where the two lattices match, so it usually meets the face at many different sites. The work of adhesion is the work to part them, or twice the metal's surface energy if that is less. The contact angle follows from it by the Young–Dupré equation.", "method": "r²SCAN+rVV10 with PAW at 450 eV, in the DFT code. The learned potential PET-MAD searched for the face's reconstruction and the film's placing, and DFT relaxed the lowest that it found, with the ceramic's lower half held and the film's outer layers rigid. There is no dipole correction. The ceramic's surface energy is that of the lowest reconstruction that PET-MAD found in short searches of the face's smallest cell and of larger ones, by r²SCAN+rVV10, with its own PAW datasets and a smooth cutoff centred on 390 eV. It was relaxed on the slab's top, and the underside's share was taken off, so that the value is for a slab with it on both faces. A longer search might lower it. Each material's crystal, the ceramic's surface energy, the metal's and an insulator's band edges were calculated once beforehand, and aren't among this design's timed runs. The crystals and edges are from the DFT code, and a surface energy whose method isn't given above is from the DFT code.", "check_against_measurements": {"summary": "This method failed its check. On 45 pairs that would react, changes in the work of adhesion were 1.3 J/m² from those of liquid drops, mostly read at second hand, where 0.45 was allowed and predicting none gives 0.94. Under half of the large changes had the right sign. The drops' works were divided by 0.78, for temperature. A real drop lies on the products of its reaction, while this film lies on the unreacted crystal. The angle was not scored, and the height and any barrier are unchecked.", "properties": {}}, "caution": "Some of these results are doubtful; see the notes after them.", "work_of_adhesion_J_per_m2": null, "work_to_part_J_per_m2": null, "work_to_part_before_sides_relax_J_per_m2": null, "work_to_part_by_PET_MAD_J_per_m2": null, "given_back_as_sides_relax_J_per_m2": null, "contact_angle_degrees": null, "metal_surface_energy_J_per_m2": 2.91, "ceramic_surface_energy_mean_of_both_faces_J_per_m2": 3.3, "first_layer_above_highest_ceramic_atom_angstrom": 1.73, "first_layer_to_nearest_ceramic_atom": {"Ir–C": {"least_angstrom": 1.96, "mean_angstrom": 2.4, "film_atoms": 13, "film_atoms_near_the_least": 8, "near_means_within_angstrom": 0.35}, "Ir–V": {"least_angstrom": 2.52, "mean_angstrom": 2.61, "film_atoms": 13, "film_atoms_near_the_least": 13, "near_means_within_angstrom": 0.35}}, "in_the_top_angstrom_of_a_cell_of_the_bare_face": "1 C and 1 V, for the reconstruction under the film", "area_angstrom2": 84.8, "film_principal_strains": [0.027, -0.0027], "angle_as_laid_between_film_shortest_in_plane_bond_and_face_shortest_repeat_degrees": 6.7, "k_mesh": [4, 2, 1], "structure_relaxed_by_PET_MAD": {"cell_angstrom": [[-5.852, 4.138, 0.0], [-8.779, -8.277, 0.0], [0.0, 0.0, 27.037]], "elements": ["C", "C", "C", "C", "C", "C", "C", "V", "V", "V", "V", "V", "V", "V", "C", "C", "C", "C", "C", "C", "C", "V", "V", "V", "V", "V", "V", "V", "C", "C", "C", "C", "C", "C", "C", "V", "V", "V", "V", "V", "V", "V", "C", "C", "C", "C", "C", "C", "C", "V", "V", "V", "V", "V", "V", "V", "C", "C", "C", "C", "C", "C", "C", "V", "V", "V", "V", "V", "V", "V", "C", "C", "C", "C", "C", "C", "C", "V", "V", "V", "V", "V", "V", "V", "Ir", "Ir", "Ir", "Ir", "Ir", "Ir", "Ir", "Ir", "Ir", "Ir", "Ir", "Ir", "Ir", "Ir", "Ir", "Ir", "Ir", "Ir", "Ir", "Ir", "Ir", "Ir", "Ir", "Ir", "Ir", "Ir", "Ir", "Ir", "Ir", "Ir", "Ir", "Ir", "Ir", "Ir", "Ir", "Ir", "Ir", "Ir", "Ir", "Ir", "Ir", "Ir", "Ir", "Ir", "Ir", "Ir", "Ir", "Ir", "Ir", "Ir", "Ir", "Ir"], "positions_angstrom": [[-11.703, -2.066, 5.5], [-8.777, -2.066, 5.5], [-2.925, -2.066, 5.5], [-5.851, -2.066, 5.5], [-5.851, 2.072, 5.5], [-11.703, -6.204, 5.5], [-8.777, -6.204, 5.5], [-11.704, -4.138, 5.727], [-8.777, -4.138, 5.727], [-8.777, 0.001, 5.727], [-5.851, -4.138, 5.727], [-5.851, 0.001, 5.727], [-2.925, 0.001, 5.727], [-14.63, -4.138, 5.727], [-10.241, -4.137, 6.979], [-7.315, -4.137, 6.979], [-7.315, 0.001, 6.979], [-4.389, -4.137, 6.979], [-4.389, 0.001, 6.979], [-1.462, 0.001, 6.979], [-13.167, -4.137, 6.979], [-10.24, -2.068, 6.954], [-7.314, -2.068, 6.954], [-7.314, 2.07, 6.954], [-4.388, -2.068, 6.954], [-4.388, 2.07, 6.954], [-10.24, -6.206, 6.954], [-7.314, -6.206, 6.954], [-11.705, -2.069, 8.469], [-8.779, -2.069, 8.469], [-2.926, -2.069, 8.469], [-5.852, -2.069, 8.469], [-5.852, 2.069, 8.469], [-2.926, 2.069, 8.469], [-8.779, -6.208, 8.469], [-11.705, -4.138, 8.469], [-8.779, -4.138, 8.469], [-8.779, 0.0, 8.469], [-5.852, -4.138, 8.469], [-5.852, 0.0, 8.469], [-2.926, 0.0, 8.469], [0.0, 0.0, 8.469], [-10.241, -4.149, 9.957], [-7.312, -4.151, 9.924], [-7.311, 0.003, 9.904], [-4.385, -4.145, 9.903], [-4.39, 0.009, 9.927], [-1.465, 0.009, 9.96], [-13.17, -4.138, 9.973], [-10.234, -2.096, 9.931], [-7.309, -2.079, 9.929], [-7.326, 2.094, 9.94], [-4.393, -2.059, 9.936], [-4.4, 2.098, 9.946], [-10.245, -6.207, 9.946], [-7.312, -6.236, 9.938], [-11.663, -2.089, 11.41], [-8.741, -2.081, 11.392], [-2.957, -2.066, 11.401], [-5.847, -2.074, 11.398], [-5.901, 2.088, 11.417], [-11.74, -6.189, 11.443], [-8.759, -6.219, 11.445], [-11.67, -4.134, 11.451], [-8.735, -4.146, 11.416], [-8.771, -0.006, 11.331], [-5.826, -4.149, 11.355], [-5.864, 0.001, 11.369], [-2.97, 0.006, 11.43], [-8.838, -8.273, 11.466], [-10.138, -4.142, 13.002], [-7.221, -4.161, 12.9], [-7.339, 0.005, 12.84], [-4.355, -4.161, 12.833], [-4.477, 0.019, 12.902], [-1.572, 0.022, 12.992], [-13.182, -4.135, 13.17], [-10.159, -2.054, 12.722], [-7.283, -2.044, 12.742], [-7.398, 2.031, 12.742], [-4.412, -2.132, 12.754], [-4.483, 2.051, 12.739], [-10.26, -6.186, 12.731], [-7.239, -6.176, 12.725], [-15.543, -0.736, 14.874], [-18.194, -1.082, 14.864], [-11.696, 2.099, 14.984], [-14.431, 1.79, 14.981], [-17.1, 1.489, 14.96], [-13.906, -3.067, 14.888], [-7.803, 4.869, 14.867], [-10.505, 4.578, 14.83], [-13.242, 4.3, 14.788], [-10.139, -0.112, 14.781], [-12.863, -0.417, 14.832], [-6.244, 2.7, 14.955], [-8.951, 2.402, 14.977], [-14.099, -1.417, 17.116], [-16.79, -1.733, 17.12], [-10.244, 1.416, 17.162], [-12.958, 1.106, 17.171], [-15.671, 0.803, 17.188], [-18.373, 0.491, 17.186], [-6.434, 4.321, 17.161], [-9.127, 4.002, 17.141], [-11.824, 3.678, 17.131], [-14.53, 3.359, 17.128], [-11.392, -1.1, 17.118], [-10.695, 6.201, 17.145], [-7.539, 1.734, 17.157], [-12.64, -2.062, 19.323], [-15.341, -2.38, 19.323], [-8.813, 0.803, 19.323], [-11.514, 0.484, 19.323], [-14.215, 0.166, 19.323], [-16.916, -0.152, 19.323], [-4.986, 3.668, 19.323], [-7.688, 3.349, 19.323], [-10.389, 3.031, 19.323], [-13.09, 2.713, 19.323], [-15.791, 2.394, 19.323], [-9.263, 5.578, 19.323], [-11.964, 5.259, 19.323], [-15.491, -0.789, 21.537], [-18.192, -1.107, 21.537], [-11.664, 2.076, 21.537], [-14.365, 1.758, 21.537], [-17.066, 1.439, 21.537], [-13.915, -3.017, 21.537], [-7.838, 4.941, 21.537], [-10.539, 4.623, 21.537], [-13.24, 4.304, 21.537], [-10.089, -0.152, 21.537], [-12.79, -0.471, 21.537], [-6.262, 2.713, 21.537], [-8.963, 2.394, 21.537]]}, "structure_relaxed_by_DFT": {"cell_angstrom": [[-5.852, 4.138, 0.0], [-8.779, -8.277, 0.0], [0.0, 0.0, 27.037]], "elements": ["C", "C", "C", "C", "C", "C", "C", "V", "V", "V", "V", "V", "V", "V", "C", "C", "C", "C", "C", "C", "C", "V", "V", "V", "V", "V", "V", "V", "C", "C", "C", "C", "C", "C", "C", "V", "V", "V", "V", "V", "V", "V", "C", "C", "C", "C", "C", "C", "C", "V", "V", "V", "V", "V", "V", "V", "C", "C", "C", "C", "C", "C", "C", "V", "V", "V", "V", "V", "V", "V", "C", "C", "C", "C", "C", "C", "C", "V", "V", "V", "V", "V", "V", "V", "Ir", "Ir", "Ir", "Ir", "Ir", "Ir", "Ir", "Ir", "Ir", "Ir", "Ir", "Ir", "Ir", "Ir", "Ir", "Ir", "Ir", "Ir", "Ir", "Ir", "Ir", "Ir", "Ir", "Ir", "Ir", "Ir", "Ir", "Ir", "Ir", "Ir", "Ir", "Ir", "Ir", "Ir", "Ir", "Ir", "Ir", "Ir", "Ir", "Ir", "Ir", "Ir", "Ir", "Ir", "Ir", "Ir", "Ir", "Ir", "Ir", "Ir", "Ir", "Ir"], "positions_angstrom": [[-11.703, -2.066, 5.5], [-8.777, -2.066, 5.5], [-2.925, -2.066, 5.5], [-5.851, -2.066, 5.5], [-5.851, 2.072, 5.5], [-11.703, -6.204, 5.5], [-8.777, -6.204, 5.5], [-11.704, -4.138, 5.727], [-8.777, -4.138, 5.727], [-8.777, 0.001, 5.727], [-5.851, -4.138, 5.727], [-5.851, 0.001, 5.727], [-2.925, 0.001, 5.727], [-14.63, -4.138, 5.727], [-10.241, -4.137, 6.979], [-7.315, -4.137, 6.979], [-7.315, 0.001, 6.979], [-4.389, -4.137, 6.979], [-4.389, 0.001, 6.979], [-1.462, 0.001, 6.979], [-13.167, -4.137, 6.979], [-10.24, -2.068, 6.954], [-7.314, -2.068, 6.954], [-7.314, 2.07, 6.954], [-4.388, -2.068, 6.954], [-4.388, 2.07, 6.954], [-10.24, -6.206, 6.954], [-7.314, -6.206, 6.954], [-11.705, -2.069, 8.469], [-8.779, -2.069, 8.469], [-2.926, -2.069, 8.469], [-5.852, -2.069, 8.469], [-5.852, 2.069, 8.469], [-2.926, 2.069, 8.469], [-8.779, -6.208, 8.469], [-11.705, -4.138, 8.469], [-8.779, -4.138, 8.469], [-8.779, 0.0, 8.469], [-5.852, -4.138, 8.469], [-5.852, 0.0, 8.469], [-2.926, 0.0, 8.469], [0.0, 0.0, 8.469], [-10.248, -4.138, 9.936], [-7.31, -4.137, 9.912], [-7.316, 0.005, 9.897], [-4.385, -4.139, 9.898], [-4.393, 0.003, 9.911], [-1.456, 0.004, 9.936], [-13.167, -4.137, 9.941], [-10.237, -2.072, 9.918], [-7.313, -2.069, 9.923], [-7.316, 2.075, 9.917], [-4.389, -2.068, 9.92], [-4.39, 2.077, 9.92], [-10.236, -6.204, 9.921], [-7.308, -6.21, 9.922], [-11.666, -2.086, 11.406], [-8.748, -2.08, 11.398], [-2.948, -2.052, 11.393], [-5.848, -2.066, 11.395], [-5.888, 2.092, 11.4], [-11.728, -6.193, 11.415], [-8.758, -6.214, 11.417], [-11.687, -4.142, 11.439], [-8.745, -4.142, 11.389], [-8.773, 0.0, 11.338], [-5.818, -4.136, 11.353], [-5.879, -0.001, 11.351], [-2.954, 0.012, 11.39], [-8.796, -8.265, 11.435], [-10.144, -4.16, 12.956], [-7.231, -4.17, 12.866], [-7.341, 0.02, 12.82], [-4.361, -4.143, 12.818], [-4.465, 0.042, 12.867], [-1.554, 0.034, 12.955], [-13.163, -4.136, 13.14], [-10.173, -2.045, 12.724], [-7.281, -2.044, 12.762], [-7.379, 2.056, 12.726], [-4.407, -2.086, 12.76], [-4.457, 2.033, 12.707], [-10.247, -6.203, 12.699], [-7.254, -6.167, 12.703], [-15.559, -0.723, 14.834], [-18.218, -1.078, 14.839], [-11.708, 2.086, 14.944], [-14.434, 1.795, 14.943], [-17.097, 1.49, 14.942], [-13.908, -3.066, 14.859], [-7.805, 4.868, 14.838], [-10.51, 4.574, 14.818], [-13.245, 4.297, 14.777], [-10.145, -0.114, 14.773], [-12.867, -0.409, 14.815], [-6.268, 2.69, 14.929], [-8.965, 2.379, 14.942], [-14.096, -1.421, 17.068], [-16.788, -1.738, 17.066], [-10.247, 1.418, 17.114], [-12.964, 1.106, 17.121], [-15.676, 0.799, 17.128], [-18.374, 0.49, 17.123], [-6.436, 4.313, 17.1], [-9.128, 3.988, 17.086], [-11.82, 3.669, 17.083], [-14.522, 3.355, 17.088], [-11.384, -1.103, 17.084], [-10.693, 6.203, 17.087], [-7.535, 1.735, 17.108], [-12.644, -2.069, 19.264], [-15.345, -2.388, 19.264], [-8.817, 0.796, 19.264], [-11.518, 0.477, 19.264], [-14.219, 0.159, 19.264], [-16.92, -0.159, 19.264], [-4.99, 3.661, 19.264], [-7.691, 3.342, 19.264], [-10.393, 3.024, 19.264], [-13.094, 2.706, 19.264], [-15.795, 2.387, 19.264], [-9.267, 5.571, 19.264], [-11.968, 5.252, 19.264], [-15.495, -0.796, 21.478], [-18.196, -1.114, 21.478], [-11.668, 2.069, 21.478], [-14.369, 1.751, 21.478], [-17.07, 1.432, 21.478], [-13.919, -3.024, 21.478], [-7.842, 4.934, 21.478], [-10.543, 4.616, 21.478], [-13.244, 4.297, 21.478], [-10.092, -0.159, 21.478], [-12.794, -0.478, 21.478], [-6.266, 2.706, 21.478], [-8.967, 2.387, 21.478]]}, "notes_on_the_results": {"warnings": ["The ceramic's top, from which the height is taken, is at its highest C, and 0.24 Å above the bare face's. Of the atoms in its outer 1 Å, 1 of 7 C has risen by 0.24 Å. The rest have kept their heights within 0.1 Å.", "The film wasn't laid on the reconstruction whose surface energy is given, but on a costlier one. On the lower one its height, its structure and any barrier could differ a good deal.", "By PET-MAD's energies of known phases, these two would react, by 0.20 eV an atom. This is their contact before any new phase has grown."], "why_null": "Values of work_of_adhesion_J_per_m2, work_to_part_J_per_m2, work_to_part_before_sides_relax_J_per_m2, work_to_part_by_PET_MAD_J_per_m2, given_back_as_sides_relax_J_per_m2 and contact_angle_degrees that aren't known to be sound are left out."}, "run_times": ["search of a film's placings with PET-MAD (136 atoms): 74 s on 16 vCPUs (AMD EPYC).", "r²SCAN+rVV10 relaxation of a slab, 5 runs (52 to 136 atoms): 48 to 322 s each on 16 vCPUs (AMD EPYC, Intel Xeon)."]}